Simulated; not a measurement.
{"formula": "Mg3AuAl3Si2", "space_group": "P-62m", "property": "Bader charges", "method": {"name": "r²SCAN, with Bader's analysis of the density", "program": "our DFT code", "known_error": "In our tests on over 100 crystals, our DFT code's and VASP's mean charges of an element differed by 0.01 e in the median, and by about 0.3 e at most, in perchlorates, where our DFT code's match a calculation with all the electrons."}, "notes": ["A Bader charge is not an oxidation state: in a salt it's usually smaller, and in an alloy it also counts how the atoms share the space.", "Our own script averages the atoms' charges, and gives any maximum of the density on a bond between two like atoms of a non-metal or metalloid to those atoms.", "Electrons between the atoms, as in an electride, count as an atom's unless the density has a maximum there.", "The values leave out spin–orbit coupling."], "values": {"mean_charges_e": {"Mg": 1.61, "Au": -3.84, "Al": 1.59, "Si": -2.89}, "mean_basin_volumes_Å3": {"Mg": 6.2, "Au": 38.6, "Al": 9.2, "Si": 36.3}}, "structure": {"cell": {"a": 6.676, "c": 4.085}, "sites": [["Mg", "3f", 0.411, 0, 0], ["Au", "1a", 0, 0, 0], ["Al", "3g", 0.7484, 0, 0.5], ["Si", "2d", "1/3", "2/3", 0.5]], "relaxed_in": "r²SCAN", "starting_structure": "a calculated one from the Alexandria database"}, "ground_state": {"method": "r²SCAN", "program": "our DFT code", "energy_above_hull_meV_per_atom": 7, "magnetic_order": "none"}, "run_times": {"this_property": ["Our DFT code, r²SCAN single point with Bader charges (9 atoms, 768 k-points): 27 s on 4 vCPUs (AMD EPYC)."]}}